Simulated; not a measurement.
{"step": "SiBrI* → SiI* + Br*", "face": "NbSi₂(10-12)", "about": "Part of a network of reactions for the thermal atomic layer deposition of NbSi2 on itself. The slab was cut from the crystal at rev-vdW-DF2's lattice (a = 4.810, c = 6.607 Å), and is 7.6 Å thick, with its lowest 52% of atoms held and Si outermost. In rev-vdW-DF2 it had the lowest surface energy, by only 1 to 3%, of 24 endings of 6 low-index faces that aren't polar, each in its smallest cell, at chemical potentials midway between those of the film's equilibria with its two neighbouring solids. In rev-vdW-DF2's tests of this slab with Cl, CO and an adatom, a finer k-mesh than the energies' moved an energy of adsorption by up to 0.006 eV (0.5%), a wider cell (where the site was the same) by 0.01 eV (1.0%), and more held layers by 0.03 eV (2.5%), where the percentages are of those energies' mean size.", "method": "Plane-wave PAW DFT in our DFT code. rev-vdW-DF2 made the structures and vibrations, from starts that learned potentials proposed, and r²SCAN+rVV10, optB88-vdW and RPBE are single points on those structures. optB88-vdW is close kin to rev-vdW-DF2, so their agreement shows little, and RPBE has no dispersion, so it binds large fragments too weakly. A star marks what is adsorbed. Each fragment is alone in its cell on a clean face, where a film that grows is crowded and rough. Energies are electronic, with no zero-point energy unless they say so. The slab is Nb27Si60, with its lowest 45 atoms held, in a cell of 1.53 nm² by 25 Å, with a dipole correction. Its k-mesh is 2×2 shifted for structures and 3×3 shifted for energies, which are extrapolated from a Gaussian smearing of 0.2 eV. Each energy had a search for lower electronic states. rev-vdW-DF2's also tested for a magnet, and the other methods have spin only where it found one. Wavenumbers are with the slab held still, so by the reduced mass the stretch of a bond to one of its atoms is too low, by up to about half where that atom is much the lighter. Reactants and products are each at their lowest found, and apart, from runs that aren't among those timed here. Atoms count as bonded within 1.22 times the sum of their covalent radii plus 0.1 Å, and hollows of different stacking aren't told apart.", "search": "The learned potential PET-MAD began 18 scans and 40 guesses with the bonds half made, and refined the lowest, which it also tried at 24 other places. Another learned potential climbed from 32 copies of the lowest tops. DFT tried 2 of the lowest paths, and a lower one may exist. Moves between sites and conformers are taken to be faster than the step. One calculator jumped between all these structures, which is the likely cause of any warning on its trajectory's energy.", "known_errors": ["Against 15 barriers of small molecules on Ru, Rh, Ir and NiAl, derived from measurements (three are those of functionals that match molecular beams, one of them RPBE), the mean absolute error was 0.41 eV (46% of the mean size) in rev-vdW-DF2, 0.50 (55%) in r²SCAN+rVV10, 0.35 (39%) in optB88-vdW and 0.16 (18%) in RPBE. On average rev-vdW-DF2 put the 7 from the gas 0.56 eV (77%) too low, the 5 splittings on the surface 0.29 eV (31%) too low and the 3 recombinations 0.28 eV (22%) too high. In rev-vdW-DF2, 29 differences between them of over 0.2 eV (0.87 on average) were 58% off, and 86% had the right sign. So rev-vdW-DF2 missed our pass mark (0.2 eV and 25%, with differences under 50% off and 85% right in sign). RPBE met it. Trends between faces are barely tested. No measured case had a halogen, a precursor or a large ligand, or was on Mo or a silicide.", "A random 162 steps were searched again on PET-MAD alone, about three times as hard and from another seed. In rev-vdW-DF2 its top was over 0.1 eV lower (about 14% of a typical barrier) in 24, and that much higher in 11. Only 10 of the lower ones were converged saddles that lead to the products, and those were at most 0.5 eV lower.", "As a test of the program alone, VASP made r²SCAN+rVV10 single points on the same structures for 1099 steps of smaller fragments without spin. Its barriers differed from our DFT code's by a mean 0.004 eV (0.6% of their mean size), and by at most 0.03."], "outcome": "The top is a saddle that was converged on DFT's forces, with a negative curvature along its mode. DFT relaxations from its two sides gave the structures before and after it. Those could stop at 0.05 eV/Å, so either may be a shelf and no true minimum.", "top_above_the_reactants_eV": {"rev-vdW-DF2": 0.14, "r²SCAN+rVV10": 0.18, "optB88-vdW": 0.13, "RPBE": 0.19, "range": "0.06 eV, 38% of their mean size (0.05 eV without RPBE)"}, "reaction_energy_eV": {"rev-vdW-DF2": -0.92, "r²SCAN+rVV10": -1.03, "optB88-vdW": -0.87, "RPBE": -0.88, "range": "0.16 eV, 17% of their mean size (0.16 eV without RPBE)", "signs": "agree"}, "rates": {"about": "By transition-state theory, at kT/h over the highest in free energy of the top and the two sides, with no tunnelling, diffusion or count of equivalent paths. Where two fragments meet, a constant is per site, and is to be multiplied by both coverages. The adsorbate's atoms vibrate harmonically on a rigid slab, with imaginary modes and those under 50 cm⁻¹ raised to that, which understates the entropy of what is loosely bound.", "°C": [200, 300, 400], "forward": {"rev-vdW-DF2_zero_point_change_to_the_top_eV": -0.01, "rev-vdW-DF2_prefactor_over_the_top_at_300_°C_per_s": "1.6e+12", "log10_rate_constant_per_s": {"rev-vdW-DF2": [10.8, 11.0, 11.2], "r²SCAN+rVV10": [10.3, 10.7, 10.9], "optB88-vdW": [10.9, 11.1, 11.3], "RPBE": [10.2, 10.6, 10.8], "range": [0.7, 0.5, 0.5], "range_without_RPBE": [0.6, 0.4, 0.4]}}, "backward": {"rev-vdW-DF2_zero_point_change_to_the_top_eV": -0.01, "rev-vdW-DF2_prefactor_over_the_top_at_300_°C_per_s": "4.4e+12", "log10_rate_constant_per_s": {"rev-vdW-DF2": [1.4, 3.4, 4.8], "r²SCAN+rVV10": [-0.1, 2.1, 3.7], "optB88-vdW": [2.1, 4.0, 5.3], "RPBE": [1.4, 3.4, 4.8], "range": [2.2, 1.9, 1.6], "range_without_RPBE": [2.2, 1.9, 1.6]}}}, "in_rev-vdW-DF2": {"apart": {"SiBrI*": "Si to 1 Nb and 1 Si; I to 1 Nb", "Br*": "Br to 1 Nb and 1 Si", "SiI*": "Si to 2 Nb and 2 Si"}, "along_the_path": {"before": {"eV_against_the_top_on_the_structures_mesh": -0.01, "parting_Br1–Si2_Å": 2.42, "bonded": "Br to 1 Nb; Si to 1 Nb and 1 Si"}, "top": {"eV_against_the_top_on_the_structures_mesh": 0.0, "parting_Br1–Si2_Å": 2.55, "bonded": "Br to 1 Nb and 1 Si; Si to 1 Nb and 1 Si"}, "after": {"eV_against_the_top_on_the_structures_mesh": -0.95, "parting_Br1–Si2_Å": 4.67, "bonded": "Br to 1 Nb and 1 Si; Si to 2 Nb and 2 Si"}}, "at_the_top": {"bonds_to_the_slab_Å": {"Br1–Si(s)": [2.84], "Br1–Nb(s)": [2.85], "Si2–Si(s)": [2.38], "Si2–Nb(s)": [2.54]}, "own_bonds_Å": {"Br1–Si2": 2.55, "Si2–I3": 2.47}, "bader_charge_e": -0.39, "bader_charges_e": {"Br1": -0.51, "Si2": 0.54, "I3": -0.43}, "work_function_eV": {"clean": 4.98, "with_it": 4.88}, "d_band_centre_of_the_bonded_atoms_when_clean_eV": 0.62, "largest_move_of_a_slab_atom_Å": 0.23, "wavenumbers_cm-1": "28i 24 27 70 83 110 185 192 408", "structure_Å": "Br1 0.00 0.00 1.92; Si2 -1.02 2.21 1.14; I3 -1.75 3.26 3.25; Nb(s) 1.14 -0.21 -0.69; Si(s) -1.19 -1.51 -0.17; Nb(s) -0.20 2.69 -1.21; Si(s) -2.76 1.54 -0.32"}}, "doubts": ["Some of these results are doubtful; see the notes after them."], "notes_on_the_results": {"doubts": ["SiI* has a pose 0.26 eV lower in rev-vdW-DF2 that counts as broken, though its Si–I distance is only 3.29 Å, so its energy depends on where a bond is taken to end."]}, "run_times": ["a search for a fragment's poses with the learned potential PET-MAD (90 atoms): 494 s on 16 vCPUs (Intel Xeon).", "a search for a step's saddles with the learned potential PET-MAD (90 atoms): 748 s on 16 vCPUs (AMD EPYC).", "rev-vdW-DF2 search for a saddle and its ends in our DFT code, with the learned potential PET-MAD choosing the steps (90 atoms): 536 s on 16 vCPUs (AMD EPYC).", "rev-vdW-DF2 relaxation of a slab in our DFT code (87 atoms): 33 s on 16 vCPUs (AMD EPYC).", "rev-vdW-DF2 single point on a slab in our DFT code, with a search for lower electronic states, 3 runs (87 to 90 atoms): 16 to 201 s each on 16 vCPUs (AMD EPYC).", "r²SCAN+rVV10 single point on a slab in our DFT code, with a search for lower electronic states, 2 runs (87 to 90 atoms): 89 to 111 s each on 16 vCPUs (AMD EPYC).", "optB88-vdW single point on a slab in our DFT code, with a search for lower electronic states, 2 runs (87 to 90 atoms): 45 to 48 s each on 16 vCPUs (AMD EPYC).", "RPBE single point on a slab in our DFT code, with a search for lower electronic states, 2 runs (87 to 90 atoms): 24 to 33 s each on 16 vCPUs (AMD EPYC).", "searches for saddles and their ends with a learned potential, and not DFT (90 atoms): 18 s on one shared H100.", "rev-vdW-DF2 force constants of an adsorbate by finite differences in our DFT code (90 atoms): 310 s on 16 vCPUs (Intel Xeon)."]}